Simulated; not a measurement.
{"formula": "(H3O)AsF6", "space_group": "P-1", "property": "relaxed structure and formation energy", "method": {"name": "r²SCAN+rVV10", "program": "dft", "known_error": "On molecular and organic crystals with hydrogen in our tests, none with a Hubbard U, it put 14 formation energies 0.1 eV per atom below their measured enthalpies, and made volumes 5% too small, on average. Its competing phases and elements may have used any of our builds. Put on one zero, their energies agreed within 0.13 meV per atom in nine of ten, but about one magnetic run in fifty ended in another state."}, "notes": ["A learned potential took the relaxation's first steps, and DFT finished it. No distortion of lower symmetry was looked for, except any that an order of spins or orbitals brings, so the crystal may be unstable against one.", "The hull is built from a list of measured and predicted phases of these elements, in the same method. Most of those were relaxed by a learned potential and then loosely by DFT, which in a few left the potential's cell as it was.", "The formation energy leaves out zero-point energy, which matters with so much hydrogen.", "The cohesive energy is relative to free atoms, and not to free molecules.", "A label such as H1 counts that element's sites, in the structure's order.", "Our list of phases has no other structure of this formula, so none was compared.", "In a crystal of molecules, the gap in r²SCAN+rVV10 was typically 35 to 45% narrower than by G₀W₀ in our tests."], "caution": "Some of these results are doubtful; see the notes after them.", "values": {"formation_energy_eV_per_atom": -1.931, "energy_above_hull_meV_per_atom": 0, "cohesive_energy_eV_per_atom": 3.59, "band_gap_eV": 6.29, "gap_is_direct": false, "least_direct_gap_eV": 6.34, "density_g_per_cm3": 3.25, "volume_Å3_per_atom": 9.66, "magnetic_order": "none", "dimensions_of_bonding": 0, "is_polar": false, "nearest_neighbours_Å": {"H–O": 0.99, "H–F": 1.63, "As–F": 1.72}, "neighbours": {"H1, H2 and H3": "1 O at 0.99 Å, facing 1 F at 1.63 to 1.67 Å (O–H···F 170 to 179°)", "As": "6 F at 1.72 to 1.76 Å [AsF₆ octahedron]", "O": "3 H at 0.99 Å", "F1, F2 and F5": "1 H at 1.63 to 1.67 Å (bonded to another atom) and 1 As at 1.75 to 1.76 Å", "F3, F4 and F6": "1 As at 1.72 to 1.73 Å"}, "lowest_mixture_of_other_formulas": [{"formula": "AsF5", "space_group": "P6_3/mmc", "share_of_atoms": 0.545, "formation_energy_eV_per_atom": -2.247, "structure_is_from": "the Materials Project"}, {"formula": "(H3O)F", "space_group": "Pnma", "share_of_atoms": 0.455, "formation_energy_eV_per_atom": -1.363, "structure_is_from": "the Materials Project"}], "energy_above_that_mixture_meV_per_atom": -85}, "structure": {"cell": {"a": 4.703, "b": 6.322, "c": 7.305, "alpha": 88.12, "beta": 86.61, "gamma": 78.57}, "sites": [["H", "2i", 0.0688, 0.1345, 0.1751], ["H", "2i", 0.1206, 0.3673, 0.2396], ["H", "2i", 0.0823, 0.7657, 0.6303], ["As", "2i", 0.4786, 0.7608, 0.2575], ["O", "2i", 0.0179, 0.7322, 0.7578], ["F", "2i", 0.2446, 0.8984, 0.0941], ["F", "2i", 0.1823, 0.8217, 0.4191], ["F", "2i", 0.3051, 0.3704, 0.5746], ["F", "2i", 0.2439, 0.2997, 0.9075], ["F", "2i", 0.365, 0.5221, 0.2103], ["F", "2i", 0.4253, 0.9967, 0.6988]], "relaxed_in": "r²SCAN+rVV10", "before_relaxation": {"source": "a calculated one from the Materials Project", "space_group": "P-1", "cell": {"a": 4.82, "b": 6.348, "c": 7.529, "alpha": 86.03, "beta": 84.83, "gamma": 80.07}, "sites": [["H", "2i", 0.0395, 0.1362, 0.1742], ["H", "2i", 0.0961, 0.3719, 0.2256], ["H", "2i", 0.1272, 0.7511, 0.6483], ["As", "2i", 0.4505, 0.7656, 0.2561], ["O", "2i", 0.0438, 0.726, 0.7719], ["F", "2i", 0.1807, 0.8939, 0.1225], ["F", "2i", 0.2043, 0.8172, 0.4424], ["F", "2i", 0.2976, 0.3613, 0.6057], ["F", "2i", 0.322, 0.2848, 0.932], ["F", "2i", 0.3318, 0.5222, 0.2376], ["F", "2i", 0.4491, 0.9882, 0.7256]]}}, "notes_on_the_results": {"notes": ["The crystal's relaxation moved far from the starting structure.", "The strongest bonds, judged by their lengths, form separate AsF₆ and H₃O groups, and the shortest contact between those is H–F at 1.63 Å. Between atoms other than H it is O–F at 2.63 Å.", "The formation energy is relative to H₂ molecules, grey As, O₂ molecules and F₂ molecules.", "No moments survive from a start with parallel spins.", "The band gap is indirect, from the zone-boundary point k = (0, 0.5, 0.5) to Γ. The least direct gap lies at Γ. Here k is in the reciprocal axes of the conventional cell."]}, "run_times": {"relaxation_and_ground_state": ["The learned potential PET-MAD, first guess at the structure, which DFT may not use (22 atoms): 15 s on 4 vCPUs (Intel Xeon).", "r²SCAN+rVV10 single point (22 atoms, 48 k-points, spin-polarised): 9 s on 16 vCPUs (AMD EPYC).", "r²SCAN+rVV10 relaxation, 2 runs (22 atoms): 14 s (192 k-points, 2 steps) and 15 s (48 k-points, 10 steps) on 16 vCPUs (AMD EPYC).", "r²SCAN+rVV10 single point with band energies, 2 runs (22 atoms, 48 k-points): 7 s (bands at 185 k-points) and 8 s (bands at 29 k-points) on 16 vCPUs (AMD EPYC).", "Together these used 15 vCPU-minutes."]}}